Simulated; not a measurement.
{"formula": "Hf2BiSb", "space_group": "P4mm", "property": "plasma frequency and Fermi velocity", "method": {"name": "r²SCAN", "program": "Our DFT code and BoltzTraP2 26.3.1", "known_error": "In our tests on 28 metals, its plasma frequencies missed the measured ones by 13% in the median and were mostly too high, most of all in the magnets Fe and FeSn, at 1.7 and 2.6 times the measured."}, "notes": ["BoltzTraP2 interpolated the bands from 196 irreducible k-points. The sums over the Fermi surface are at 300 K, without spin–orbit coupling. The plasma frequency is Drude's, unscreened. All electrons are taken to have one mean free path λ, which isn't calculated. Correlations that make electrons heavier are left out."], "structure": {"cell": {"a": 3.826, "c": 6.892}, "sites": [["Hf", "1a", 0, 0, 0], ["Hf", "1b", 0.5, 0.5, 0.2682], ["Bi", "1a", 0, 0, 0.4514], ["Sb", "1b", 0.5, 0.5, 0.8392]], "relaxed_in": "r²SCAN", "starting_structure": "a calculated one from the Alexandria database"}, "values": {"plasma_frequency_eV": 4.32, "rms_fermi_velocity_1e5_m_per_s": 5.61, "resistivity_times_mean_free_path_1e-16_ohm_m2": 15.6, "lowest_plasma_frequency_eV": 3.72, "highest_plasma_frequency_eV": 4.59, "resistivity_times_mean_free_path_along_best_axis_1e-16_ohm_m2": 14.5, "resistivity_times_mean_free_path_along_worst_axis_1e-16_ohm_m2": 18.3}, "ground_state": {"method": "r²SCAN", "program": "our DFT code", "energy_above_hull_meV_per_atom": 85, "magnetic_order": "none"}, "repeats": [{"of": "a sum over the Fermi surface", "report": ["Fermi surface at 300 K, on the structure that our DFT code relaxed, by BoltzTraP2 on VASP's bands in r²SCAN without spin–orbit coupling.", "The plasma frequency is 4.57 eV in the ab plane and 3.71 along c, with a root mean square of 4.31. The root-mean-square velocity is 5.59 × 10⁵ m/s. On its own k-mesh and at 300 K, this sum has 0.57 states per eV and atom at the Fermi level.", "With one mean free path for all electrons, the resistivity times that path is 14.5 × 10⁻¹⁶ Ω m² in the ab plane and 18.3 along c, with a harmonic mean of 15.6.", "Each run chooses its own uniform k-mesh, which here has 2,016 points, so part of any difference from another run may be the mesh's."], "run_times": {"this_calculation": ["BoltzTraP2, band interpolation and Boltzmann transport, 2 runs (4 atoms, 5 bands): 4 s (84 irreducible k-points) and 4 s (196 irreducible k-points) on 4 vCPUs (AMD EPYC)."]}}], "notes_on_the_results": {"notes": ["The plasma frequency is 4.59 eV in the ab plane and 3.72 along c, with a root mean square of 4.32. On their own k-mesh, these sums have 0.57 states per eV and atom at the Fermi level.", "The resistivity times λ is 14.5 × 10⁻¹⁶ Ω m² in the ab plane and 18.3 along c, with a harmonic mean of 15.6."]}, "run_times": {"this_property": ["Our DFT code, r²SCAN single point with band energies, 3 runs (4 atoms, 400 k-points): from 14 s (bands at 84 k-points) to 30 s (bands at 320 k-points) on 4 vCPUs (AMD EPYC), summing to 60 s.", "BoltzTraP2, band interpolation and Boltzmann transport, 2 runs (4 atoms, 5 bands): 5 s (84 irreducible k-points) and 5 s (196 irreducible k-points) on 4 vCPUs (AMD EPYC).", "Together these used 4.7 vCPU-minutes."]}}